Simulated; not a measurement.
{"formula": "TmCoGa5", "space_group": "P4/mmm", "property": "electric field gradients and quadrupole couplings", "method": {"name": "r²SCAN", "program": "our DFT code", "known_error": "In our tests on 74 crystals, 83 quadrupole couplings of various elements lay typically 10% from the measured ones, and within 25% four times in five, though small ones can be far off."}, "notes": ["The gradients are for atoms at rest. Vzz is the tensor's principal value of largest size. A coupling is the size of eQVzz/h, for the isotope's tabulated quadrupole moment Q (Stone, IAEA, INDC(NDS)-0833, 2021). A site's number counts its element's sites in the structure's order.", "In our tests on five metals of lanthanides with 4f in the core, each relaxed in both codes, our DFT code's and VASP's gradients at atoms other than the lanthanide and Pt differed by up to a quarter, and small ones and their asymmetries by more.", "Any hyperfine field from the 4f moments of Tm is left out.", "The remaining notes are on the crystal's structure and ground state.", "Tm is calculated as trivalent, with its 4f electrons held in the core, so their moment and levels are left out. Its PAW file is pslibrary's, regenerated with an added f projector that was set by agreement with VASP."], "caution": "Some of these results are doubtful; see the notes after them.", "values": {"sites": {"Tm": {"Vzz_1e21_V_per_m2": null}, "Co": {"Vzz_1e21_V_per_m2": -0.31, "asymmetry": 0.0, "isotope": "59Co", "quadrupole_coupling_size_MHz": 3.15, "highest_NQR_line_MHz": 0.674}, "Ga1": {"Vzz_1e21_V_per_m2": 5.49, "asymmetry": 0.0, "Vzz_axis": "along c", "isotope": "69Ga", "quadrupole_coupling_size_MHz": 22.7, "highest_NQR_line_MHz": 11.3}, "Ga2": {"Vzz_1e21_V_per_m2": 12.9, "asymmetry": 0.48, "Vzz_axis": "at right angles to c", "isotope": "69Ga", "quadrupole_coupling_size_MHz": 53.3, "highest_NQR_line_MHz": 27.7}}}, "structure": {"cell": {"a": 4.158, "c": 6.7}, "sites": [["Tm", "1a", 0, 0, 0], ["Co", "1b", 0, 0, 0.5], ["Ga", "1c", 0.5, 0.5, 0], ["Ga", "4i", 0, 0.5, 0.3096]], "relaxed_in": "r²SCAN", "starting_structure": "a calculated one from the Materials Project"}, "ground_state": {"method": "r²SCAN", "program": "our DFT code", "energy_above_hull_meV_per_atom": 0, "magnetic_order_without_4f_moments": "none"}, "notes_on_the_results": {"notes": ["In 10²¹ V/m², Vzz comes out as −1.88 (asymmetry 0.00) at Tm. That isn't given as a value, since the 4f electrons are frozen as a round shell, which leaves out their own gradient.", "By Löwdin's projections, Ga1's p orbital along the axis of Vzz holds 0.63 electrons, and the two across it 0.73 each on average; Ga2's p orbital along the axis of Vzz holds 0.53 electrons, and the two across it 0.78 each on average. These counts move charge from anions to cations, so they compare only between sites with like neighbours, and to about 0.03 electron. In our tests such counts followed large changes of a gradient, but not always those of about 10%.", "At Co, a coarser mesh of k-points may change the gradient by up to a quarter, or by 0.04 × 10²¹ V/m² where it is small."]}, "run_times": {"this_property": ["Our DFT code, r²SCAN single point with electric field gradients (7 atoms, 3,468 k-points): 18 s on 16 vCPUs (AMD EPYC).", "Our DFT code, r²SCAN single point with electric field gradients (7 atoms, 1,620 k-points): 29 s on 4 vCPUs (AMD EPYC).", "Our DFT code, r²SCAN single point (7 atoms, 720 k-points): 25 s on 4 vCPUs (AMD EPYC).", "Together these used 8.4 vCPU-minutes."]}}